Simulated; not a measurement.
{"material": "AlN with Cr on 4.17% of the cation sites, stress-free", "wanted": "its permittivity, stiffness and piezoelectric constants", "series": ["AlN with 2 X on cation sites, in a cell of 48 formula units, stress-free: the element X changes", "AlN with n Cr on cation sites, in a cell of 48 formula units, stress-free: the number n changes"], "method": "Plane-wave PAW DFT in our DFT code, at 0 K, in a neutral periodic cell of 48 formula units, Al46Cr2N48, with a smooth cutoff centred at 570 eV (510 in HSE06). Structures were searched with the learned potential PET-MAD, and relaxed on the forces of r²SCAN+rVV10. The cations are in one fixed quasi-random arrangement. The cell's a and c are relaxed, and it keeps its hexagonal shape. The moments of Cr start high and parallel, and there is no Hubbard U. Values in r²SCAN, PBEsol, LDA and HSE06 are each relaxed again in that functional, on its own lattice. Gaps are between the last filled and the first empty level on four k-points that include Γ, after a search for lower electronic states. Optical permittivities and Born charges are by perturbation theory, on k-points that our DFT code refines. The ions' harmonic response, the stiffness and the Berry phases are by finite differences on the k-point (¼, ¼, ¼), and in HSE06 on those four points.", "definitions": "Permittivities are relative and at fixed strain, stiffnesses are at fixed field, and piezoelectric constants are the proper ones. All are those of one domain, with no part from moving walls, hopping defects or a change of phase. Axis 3 is c, from a cation to the anion that it bonds along c, and the tensors are averaged about it. d33f = e33/C33 and e31f = e31 − e33·C13/C33 are a clamped film's, kt² = e33²/(e33² + ε₀·ε33·C33), and the sound speed is the longitudinal one at open circuit. The effective polar frequency is that at which one vibration with all the Born charges' strength would give the ions' part of the permittivity. The shifts are means along axis 3, for a field or a strain along it, and linearity is tested only there. Coordinations are Hoppe's effective ones.", "known_errors": ["Mean errors of r²SCAN+rVV10 against measurements at room temperature, with marks that were set beforehand: undoped wurtzites' stiffness, 5% on 15 values (mark 10%); undoped wurtzites' piezoelectric constants, 17% on 6 values (mark 20%); undoped wurtzites' static permittivity, 8% on 5 values (mark 15%); AlScN's stiffness, 5% on 14 values (mark 10%) and 8% on 6 changes with doping (mark 50%); AlScN's piezoelectric constants e, 10% on 11 values (mark 20%) and 22% on 2 changes with doping (mark 50%); AlScN's piezoelectric constants d, 13% on 7 values (mark 30%); d33 in wurtzite alloys other than AlScN, 57% on 4 values (mark 30%), which misses; their gain in d33, 37% on 6 changes with doping (mark 50%); AlN alloys' coupling, 36% on 7 values (mark 30%) and 65% on 2 changes with doping (mark 50%), which misses; AlN alloys' sound speed, 6% on 5 values (mark 7%) and 20% on 3 changes with doping (mark 50%); AlN alloys' static permittivity, 19% on 8 values (mark 20%); wurtzites' optical permittivity, 12% on 11 values (mark 10%) and 37% on 5 changes with doping (mark 50%), which misses.", "For AlN and its alloys alone, the sizes were off by these amounts: static permittivity −35 to +15% (9 values); constants e −13 to +24% (14 values); constants d −22 to +28% (9 values); coupling −4 to +94% (7 values); stiffness −16 to +14% (19 values); optical permittivity −6 to −3% (3 values).", "Most alloys' measured values are films' or resonators', and laboratories differ by up to about half, so that error may not all be the method's. Strained films, GaN's piezoelectric constants and hosts other than AlN, GaN and ZnO weren't checked against measurements.", "Against denser k-meshes, in three alloys, the semilocal permittivities, stiffnesses and e33 moved by 0.2% at most, and the shears' e by under 2%.", "In 8 polar cells VASP, along our DFT code's patterns of shifts, differed on average by 12.6% in the ions' part of ε33, 1.2% in e33 and 0.3% in C33.", "In 12 nitride alloys, the standard deviation between two or three quasi-random arrangements was 0 to 8% in e33, 1 to 12% in d33f and 0 to 5% in ε33."], "phases": {"wurtzite": {"static_permittivity_33": {"r²SCAN+rVV10": 9.52, "r²SCAN": 9.54, "HSE06": 9.49}, "static_permittivity_11": {"r²SCAN+rVV10": 8.09, "r²SCAN": 8.11, "HSE06": 8.02}, "optical_permittivity_33": {"r²SCAN+rVV10": 4.61, "r²SCAN": 4.59, "HSE06": 4.48}, "optical_permittivity_11": {"r²SCAN+rVV10": 4.42, "r²SCAN": 4.41, "HSE06": 4.28}, "e33_C_per_m2": {"r²SCAN+rVV10": 1.63, "r²SCAN": 1.58, "HSE06": 1.66}, "e31_C_per_m2": {"r²SCAN+rVV10": -0.61, "r²SCAN": -0.58, "HSE06": -0.61}, "e15_C_per_m2": {"r²SCAN+rVV10": -0.27, "r²SCAN": -0.25, "HSE06": -0.27}, "d33_pm_per_V": {"r²SCAN+rVV10": 6.1, "r²SCAN": 5.8, "HSE06": 6.3}, "d31_pm_per_V": {"r²SCAN+rVV10": -2.4, "r²SCAN": -2.3, "HSE06": -2.5}, "d15_pm_per_V": {"r²SCAN+rVV10": -2.2, "r²SCAN": -2.1, "HSE06": -2.3}, "d33f_pm_per_V": {"r²SCAN+rVV10": 4.55, "r²SCAN": 4.4, "HSE06": 4.65}, "e31f_C_per_m2": {"r²SCAN+rVV10": -1.13, "r²SCAN": -1.08, "HSE06": -1.15}, "thickness_coupling_kt2_percent": {"r²SCAN+rVV10": 8.1, "r²SCAN": 7.6, "HSE06": 8.4}, "C33_GPa": {"r²SCAN+rVV10": 358, "r²SCAN": 359, "HSE06": 356}, "C11_GPa": {"r²SCAN+rVV10": 375, "r²SCAN": 374, "HSE06": 375}, "C12_GPa": {"r²SCAN+rVV10": 165, "r²SCAN": 162, "HSE06": 165}, "C13_GPa": {"r²SCAN+rVV10": 114, "r²SCAN": 112, "HSE06": 116}, "C44_GPa": {"r²SCAN+rVV10": 119, "r²SCAN": 119, "HSE06": 119}, "sound_speed_along_c_km_per_s": {"r²SCAN+rVV10": 10.79, "r²SCAN": 10.79, "HSE06": 10.77}, "gap_eV": {"r²SCAN+rVV10": 0.89, "r²SCAN": 0.89, "PBEsol": 0.08, "LDA": 0.0, "HSE06": 2.4}, "lattice_constants_A": {"r²SCAN+rVV10": [3.115, 4.964], "r²SCAN": [3.118, 4.972], "PBEsol": [3.122, 4.975], "LDA": [3.096, 4.939], "HSE06": [3.116, 4.961]}, "no_value": {"PBEsol": "Its gap is under 0.3 eV, so no response was calculated.", "LDA": "Its gap is under 0.3 eV, so no response was calculated."}, "what_explains_them_in_r²SCAN+rVV10": {"c_over_a": 1.594, "mean_u": 0.383, "least_and_most_buckling_of_a_column_A": [0.53, 0.59], "volume_per_cation_site_A3": 20.85, "density_g_per_cm3": 3.347, "by_element": {"Al": {"coordination": 4.0, "bond_A": 1.89, "bader_charge_e": 2.5, "born_charge_11_33_e": [2.55, 2.7], "shift_against_N_pm_per_MV_per_cm": 0.21, "shift_against_N_pm_per_percent_of_strain": 0.94}, "Cr": {"coordination": 4.0, "bond_A": 1.965, "bader_charge_e": 1.59, "born_charge_11_33_e": [2.36, 2.45], "shift_against_N_pm_per_MV_per_cm": 0.27, "shift_against_N_pm_per_percent_of_strain": 2.38}, "N": {"coordination": 4.0, "bond_A": 1.892, "bader_charge_e": -2.46, "born_charge_11_33_e": [-2.54, -2.69]}}, "largest_shear_stress_that_the_held_shape_leaves_GPa": 0.3, "moment_muB": 6.0, "effective_polar_frequency_11_33_per_cm": [672, 614], "ions'_part_of_the_permittivity_33": {"linear": 4.92, "between fields of ±1 MV/cm": 4.92}, "with_the_ions_clamped": {"e33_C_per_m2": -0.43, "C33_GPa": 462}, "ions'_part_of_e33_C_per_m2": {"linear": 2.06, "between strains of ±0.5%": 2.06}}}}, "changes": {"from": "AlN, stress-free", "the wurtzite phase's static permittivity along c": {"r²SCAN+rVV10": 0.37, "r²SCAN": 0.37, "HSE06": 0.34, "methods_agree_on_the_sign": "yes"}, "the wurtzite phase's e33, in C/m²": {"r²SCAN+rVV10": 0.12, "r²SCAN": 0.12, "HSE06": 0.13, "methods_agree_on_the_sign": "yes"}, "the wurtzite phase's d33 with its plane clamped, in pm/V": {"r²SCAN+rVV10": 0.63, "r²SCAN": 0.59, "HSE06": 0.63, "methods_agree_on_the_sign": "yes"}, "the wurtzite phase's thickness coupling kt², in %": {"r²SCAN+rVV10": 1.3, "r²SCAN": 1.2, "HSE06": 1.3, "methods_agree_on_the_sign": "yes"}, "the wurtzite phase's C33, in GPa": {"r²SCAN+rVV10": -26, "r²SCAN": -25, "HSE06": -25, "methods_agree_on_the_sign": "yes"}}, "r²SCAN+rVV10_structure_of_the_wurtzite_phase": {"cell_A": [[9.344, 0.0, 0.0], [0.0, 10.789, 0.0], [0.0, 0.0, 9.928]], "fractional_positions": {"Al": "0.9998 0.0000 0.0001; 0.1671 0.2503 0.0000; 0.0019 0.1658 0.2505; 0.1677 0.4172 0.2502; 0.9979 0.9989 0.5010; 0.1670 0.2523 0.5011; 0.0007 0.1664 0.7504; 0.1673 0.4170 0.7507; 0.0006 0.4997 0.0002; 0.1661 0.7493 0.9998; 0.9994 0.6652 0.2511; 0.1639 0.9144 0.2494; 0.9998 0.4993 0.5008; 0.1645 0.7468 0.5014; 0.9993 0.6661 0.7500; 0.1661 0.9159 0.7500; 0.3326 0.0007 0.0017; 0.5008 0.2500 0.9997; 0.3338 0.1699 0.2500; 0.5010 0.4151 0.2511; 0.5032 0.2524 0.5015; 0.3341 0.1674 0.7497; 0.5006 0.4172 0.7503; 0.3343 0.5001 0.0005; 0.4974 0.7519 0.9990; 0.3309 0.6673 0.2509; 0.4994 0.9192 0.2503; 0.3344 0.4998 0.5001; 0.4989 0.7497 0.5002; 0.3330 0.6664 0.7500; 0.4993 0.9174 0.7488; 0.6666 0.0004 0.9997; 0.8346 0.2495 0.0006; 0.6678 0.1670 0.2499; 0.8366 0.4139 0.2513; 0.6665 0.0011 0.5010; 0.8348 0.2491 0.5005; 0.6674 0.1669 0.7507; 0.8343 0.4161 0.7499; 0.6682 0.4976 0.9996; 0.8345 0.7507 0.9995; 0.8324 0.9177 0.2508; 0.6686 0.5000 0.4999; 0.8325 0.7500 0.4993; 0.6664 0.6667 0.7515; 0.8328 0.9167 0.7500", "Cr": "0.3295 0.0017 0.4927; 0.6635 0.6656 0.2428", "N": "0.9996 0.9999 0.1911; 0.1670 0.2510 0.1911; 0.0022 0.1658 0.4421; 0.1668 0.4179 0.4414; 0.9996 0.9997 0.6919; 0.1671 0.2505 0.6920; 0.0010 0.1665 0.9413; 0.1676 0.4170 0.9417; 0.0010 0.4992 0.1912; 0.1650 0.7485 0.1905; 0.9980 0.6645 0.4420; 0.1574 0.9090 0.4399; 0.0005 0.4996 0.6918; 0.1660 0.7491 0.6922; 0.9996 0.6662 0.9408; 0.1668 0.9165 0.9420; 0.3308 0.0023 0.1957; 0.5011 0.2496 0.1905; 0.3368 0.1773 0.4404; 0.5022 0.4183 0.4419; 0.3320 0.0006 0.6919; 0.5013 0.2507 0.6924; 0.3337 0.1667 0.9416; 0.5004 0.4167 0.9412; 0.3353 0.5003 0.1920; 0.4903 0.7572 0.1892; 0.3324 0.6663 0.4418; 0.5043 0.9150 0.4406; 0.3339 0.4999 0.6914; 0.4999 0.7499 0.6922; 0.3328 0.6664 0.9409; 0.4991 0.9182 0.9406; 0.6663 0.0008 0.1907; 0.8359 0.2479 0.1917; 0.6679 0.1672 0.4413; 0.8346 0.4152 0.4423; 0.6665 0.0005 0.6918; 0.8342 0.2495 0.6915; 0.6676 0.1670 0.9415; 0.8348 0.4159 0.9406; 0.6708 0.4903 0.1901; 0.8382 0.7526 0.1901; 0.6658 0.6663 0.4420; 0.8317 0.9169 0.4417; 0.6677 0.5004 0.6921; 0.8325 0.7498 0.6917; 0.6659 0.6665 0.9455; 0.8331 0.9169 0.9409"}}, "run_times": ["one phase's search with PET-MAD, and its r²SCAN+rVV10 relaxations in our DFT code (96 atoms): 1,570 s on 4 vCPUs (AMD EPYC).", "one phase's search with PET-MAD, and its r²SCAN+rVV10 relaxations in our DFT code (96 atoms): 960 s on 8 vCPUs (AMD EPYC).", "r²SCAN+rVV10 relaxations and responses to fields and strains, for 1 phase, in our DFT code (96 atoms): 150 s on one H200.", "the phases relaxed again in r²SCAN, in our DFT code, with steps from PET-MAD (96 atoms): 137 s on 4 vCPUs (AMD EPYC).", "r²SCAN relaxations and responses to fields and strains, for 1 phase, in our DFT code (96 atoms): 104 s on one H200.", "the phases relaxed again in PBEsol, in our DFT code, with steps from PET-MAD (96 atoms): 129 s on 4 vCPUs (AMD EPYC).", "PBEsol relaxations and responses to fields and strains, for 1 phase, in our DFT code (96 atoms): 17 s on one H100.", "the phases relaxed again in LDA, in our DFT code, with steps from PET-MAD (96 atoms): 248 s on 4 vCPUs (AMD EPYC).", "LDA relaxations and responses to fields and strains, for 1 phase, in our DFT code (96 atoms): 16 s on one H200.", "HSE06 relaxations and responses to fields and strains, for 1 phase, in our DFT code (96 atoms): 485 s on one H100."]}